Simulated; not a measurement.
{"reaction": "[In(H₂O)₆]³⁺ + C₅H₁₀NO₂S⁻ ⇌ [In(C₅H₁₀NO₂S)(H₂O)₄]²⁺ + 2 H₂O", "what": "Binding of C₅H₁₀NO₂S⁻, to give In(III) with 1 × L-methioninate, at a net charge of +2", "ligand": {"name": "L-methioninate", "as_a_neutral_molecule": "C₅H₁₁NO₂S", "SMILES_without_its_movable_protons,_and_with_its_donors_numbered": "[NH2:1][C@@H](CC[S:4]C)C([O-:2])=[O:3]"}, "about": "An equilibrium in water at 25 °C and infinite dilution, of the sort that decides what wet etches, cleans and polishes dissolve and keep in solution. A complex here has one central atom, and is given in its lowest form found, with whatever number of bound waters that has. Ions and ligands are crossed to fill series, so many of these species would really precipitate, polymerise or react further, or form too slowly to be seen, and none of that is considered.", "series": ["Binding of C₅H₁₀NO₂S⁻, to give M(III) with 1 × L-methioninate, at a net charge of +2", "Binding of L, with a charge of −1, to give In(III) with 1 × L, at a net charge of +2", "Binding of C₅H₁₀NO₂S⁻, to give In(III) with n × L-methioninate, at a net charge of +3 − n"], "method": {"solvent": "There are two models of the water, both inside a continuum. The fuller one gives each solute 12 explicit outer waters, beyond any that are bound to its centre. The other has no outer waters. The continuum has no hydrogen bonds, and hydrates small or highly charged ions too weakly, so without outer waters a reaction that neutralises charge is often too favourable by many powers of ten.", "structures": "The learned potential OrbMol-v2, with a cheap continuum and corrections from DFT, searched the number of bound waters, the donors, the protons' places, the shape and the conformation. The lowest forms were then relaxed in B3LYP-D4 by PySCF, in C-PCM water with SMD's radii, with def2-SVP on H to F, def2-TZVP on heavier atoms (less the main groups' f functions), and diffuse functions on N, chalcogens and halogens. They were ranked by their free energy in ωB97M-V, the main method, less 8 kJ/mol for each bound water, which is our estimate of its gain from outer waters. The lowest was given outer waters, as were any close second and any likely form with one or two more bound waters, which may last only among outer ones. The lowest of those was then taken, by that method and the potential's vibrations, or by DFT's own where those were in doubt. It's used in every method. The model with no outer waters uses the form from which that cluster was begun, which needn't be its own lowest. Except under its clusters, a species is described below as it is with no outer waters.", "outer_waters": "The learned potential searched about 250 arrangements of the outer waters on that form, and B3LYP-D4 relaxed the whole of the likeliest cluster in which the solute keeps its protons and ligands. Its vibrations are from one-sided differences of DFT's forces, less the potential's estimate of their anharmonic error. A solute X has the chemical potential of X(H₂O)₁₂, less that of (H₂O)₁₂ at a twelfth of the liquid's concentration. One minimum so stands for the liquid's many arrangements. Bound waters may come off as it relaxes, which leaves more than 12 outer ones, and those further ones are subtracted at water's own chemical potential. The solute's conformation isn't searched again among the waters, so it may keep an inner hydrogen bond that they would really open. A free ligand, or an ion with only water's ligands, usually has the mean of two or three independent searches. Any CCSD(T) value with outer waters is ωB97M-V's, plus what CCSD(T) changes in the reaction without them, in which each proton is for this counted as H₃O⁺ less H₂O. There is none if a species has another form among the waters.", "free_energies": "All methods share the terms for nuclear motion: a rigid rotor with B3LYP-D4's unscaled harmonic vibrations, from differences of its forces, with Grimme's free-rotor entropy for modes under about 100 cm⁻¹. Small imaginary wavenumbers, which waters' nearly free turns often give, count as real. The terms include the spin's multiplicity and the symmetry number, which for a complex and its clusters is that of its donors on the nearest ideal polyhedron, halved if it's chiral and its ligand isn't. A linear complex has the whole molecule's, if that is larger. Other forms, conformers and orbital degeneracy aren't counted. Solutes are at 1 mol/L, and water is the pure liquid.", "energies": "Final energies are single points by PySCF, in the def2-TZVPD basis with density fitting, in SMD's continuum of water at 25 °C, with SMD18's radii for Br and I and at least 2 Å for each metal. Elements past Kr have def2's scalar-relativistic core potentials, and there is no other relativity, no spin–orbit coupling and no counterpoise correction. The second continuum is C-PCM, with 1.2 times the van der Waals radii (1.32 Å for H, and at least 2.4 Å for metals) and no surface tensions. The values in a vacuum are on the same structures. There most ions with two or more negative charges don't bind their last electrons, which only the basis holds in.", "water": "With outer waters, a water molecule's chemical potential is the step from (H₂O)₁₂ to (H₂O)₁₃, by the means of about 16 searches of each. Without them, it's that of one molecule in the continuum, at 55.34 mol/L.", "properties": "Charges, spins and Wiberg's bond orders are of ωB97M-V's orbitals in SMD, in intrinsic atomic orbitals that are built on the free atoms' Hartree–Fock orbitals. The frontier levels are that calculation's too, where the lowest empty one is often a diffuse state, and the dipole is about the centre of mass.", "tests": "Of 464 species that were searched again with twice the starts, 13 came out over 14 kJ/mol lower with outer waters, which is 2.5 powers of ten in a constant, and 13 as much higher. The largest fall was 25 kJ/mol. Of 925 searches of outer waters on ions that had several, 1 ended over 25 kJ/mol above their middle one, or the lower of two. Such a stray is left out, but wouldn't be noticed in a complex with a ligand, which nearly always has only one. In 189 reactions with no outer waters, ωB97M-V/def2-QZVPPD was 2.9 kJ/mol from the main method on average (4.2% of their free energies' mean size). In 189 reactions with no outer waters, ωB97M-V by Psi4 was 0.9 kJ/mol from the main method on average (1.3% of their free energies' mean size).", "runs": "The runs below include those on rival forms, whose warnings needn't apply to the forms that are used."}, "results": [{"model": "with 12 outer waters", "equation": "[In(H₂O)₆]³⁺ + C₅H₁₀NO₂S⁻ ⇌ [In(C₅H₁₀NO₂S)(H₂O)₄]²⁺ + 2 H₂O", "known_error": "Against 553 binding constants that were measured, or follow from measured constants, ωB97M-V's values with 12 outer waters were 2.5 powers of ten off on average (50% of their mean size), with a mean error of +1.8. The other methods' average misses were: PBE0-D3(BJ) 3.3, r²SCAN-D4 2.9, CCSD(T) 2.5 (on 131). Between like-charged cases that differ only in the ion or the ligand, the 2741 changes were off by 67% of their measured mean size, and 92% of the 1754 of a power of ten or more had the right sign. Within one oxidation state, the 2708 changes were off by 67% of their measured mean size, and 92% of the 1736 of a power of ten or more had the right sign. The check of ωB97M-V, whose marks were 2 powers of ten, 50% and 85%, was missed. For the 172 with a ligand that we class, like this one, as binding by two donors, the mean error was +2.3, with a standard deviation of 1.8. For the 51 with this case's charges, the mean error was +0.3, with a standard deviation of 2.1. For the 17 with this ion, the mean error was +0.4, with a standard deviation of 2.4. For the 4 with this ligand, the mean error was +4.0.", "scatter": "Independent searches of one solute's outer waters scatter by about 6 kJ/mol, which here is a standard deviation of about 1.4 in the value.", "log₁₀ K of binding": {"ωB97M-V": 7.6, "PBE0-D3(BJ)": 8.0, "r²SCAN-D4": 7.8}, "agreement": "The 3 methods agree in sign, and span 0.4, or 5% of ωB97M-V's value. They share the structures and the model of the water, whose errors aren't in that spread."}, {"model": "with no outer waters", "equation": "[In(H₂O)₆]³⁺ + C₅H₁₀NO₂S⁻ ⇌ [In(C₅H₁₀NO₂S)(H₂O)₄]²⁺ + 2 H₂O", "known_error": "Against 553 binding constants that were measured, or follow from measured constants, ωB97M-V's values with no outer waters were 9.3 powers of ten off on average (185% of their mean size), with a mean error of +9.3. The other methods' average misses were: PBE0-D3(BJ) 10.0, r²SCAN-D4 10.1, LC-ωPBE-D3(BJ) 10.4, CCSD(T) 9.1 (on 188). Between like-charged cases that differ only in the ion or the ligand, the 2741 changes were off by 121% of their measured mean size, and 93% of the 1754 of a power of ten or more had the right sign. Within one oxidation state, the 2708 changes were off by 120% of their measured mean size, and 93% of the 1736 of a power of ten or more had the right sign. The check of ωB97M-V, whose marks were 2 powers of ten, 50% and 85%, was missed. For the 172 with a ligand that we class, like this one, as binding by two donors, the mean error was +9.8, with a standard deviation of 4.6. For the 51 with this case's charges, the mean error was +10.5, with a standard deviation of 5.4. For the 17 with this ion, the mean error was +11.2, with a standard deviation of 5.1. For the 4 with this ligand, the mean error was +11.3.", "log₁₀ K of binding": {"ωB97M-V": 18.0, "PBE0-D3(BJ)": 19.7, "r²SCAN-D4": 19.1, "LC-ωPBE-D3(BJ)": 19.7}, "agreement": "The 4 methods agree in sign, and span 1.7, or 9% of ωB97M-V's value. They share the structures and the model of the water, whose errors aren't in that spread.", "in_another_continuum": {"ωB97M-V in C-PCM": 29.4}}], "free_energy's_parts_kJ_per_mol": {"ωB97M-V energy in a vacuum": -1366.2, "ωB97M-V SMD solvation": 1259.0, "B3LYP-D4 nuclear motion, with spin and symmetry": 4.6, "total with no outer waters": -102.6, "ωB97M-V change to the model with outer waters": 59.0, "total with 12 outer waters": -43.6}, "species": [{"species": "[In(H₂O)₆]³⁺", "spin": "singlet", "coordination_number": 6, "shape": "octahedral", "bonds_to_the_centre": [{"donor": "H₂O", "B3LYP-D4_lengths_Å": [2.191, 2.192, 2.193, 2.193, 2.197, 2.199], "ωB97M-V_bond_orders": [0.33, 0.33, 0.33, 0.33, 0.33, 0.33]}], "ωB97M-V_charges_e": {"In": 1.79, "H₂O, on average": 0.2}, "most_positive_proton": {"on": "O", "ωB97M-V_charge_e": 0.451, "B3LYP-D4_bond_length_Å": 0.974}, "ωB97M-V_levels_eV": {"highest filled": -13.05, "lowest empty": -0.287}, "ωB97M-V_dipole_D": 6.04, "ωB97M-V_SMD_solvation_energy_kJ_per_mol": -1974.4, "B3LYP-D4_zero_point_energy_kJ_per_mol": 389.9, "symmetry_number": 24, "searched": {"relaxations by the learned potential": 264, "constitutions ranked by DFT": 9, "forms that DFT began to relax": 6}, "other_forms": [{"form": "[In(H₂O)₇]³⁺", "spin": "singlet", "shape": "capped trigonal prismatic", "donors": {"H₂O": 7}, "free_energy_above_it_with_no_outer_waters_kJ_per_mol": {"ωB97M-V": 15.3, "PBE0-D3(BJ)": 21.7, "r²SCAN-D4": 11.4, "LC-ωPBE-D3(BJ)": 23.9}}, {"form": "[In(H₂O)₈]³⁺", "spin": "singlet", "shape": "square antiprismatic", "donors": {"H₂O": 8}, "free_energy_above_it_with_no_outer_waters_kJ_per_mol": {"ωB97M-V": 23.5, "PBE0-D3(BJ)": 35.5, "r²SCAN-D4": 18.6, "LC-ωPBE-D3(BJ)": 40.1}}], "forms_compared_with_outer_waters": {"about": "Each is from its own search, and as DFT left it. Their free energies are by ωB97M-V and the learned potential's vibrations, and are unsure by about 10 kJ/mol. ", "forms": [{"form": "[In(H₂O)₆]³⁺", "spin": "singlet", "shape": "octahedral", "donors": {"H₂O": 6}, "free_energy_kJ_per_mol": 0}, {"form": "[In(H₂O)₈]³⁺", "spin": "singlet", "shape": "dodecahedral", "donors": {"H₂O": 8}}]}, "its_clusters_with_outer_waters": [{"hydrogen_bonds_given_to_the_outer_waters": 12, "hydrogen_bonds_taken_from_them": 3, "ωB97M-V_charge_on_them_e": 0.91, "B3LYP-D4_bonds_to_the_centre_Å": {"H₂O": [2.196, 2.199, 2.2, 2.203, 2.204, 2.215]}, "ωB97M-V_chemical_potential_less_that_with_no_outer_waters_kJ_per_mol": -68.6}, {"hydrogen_bonds_given_to_the_outer_waters": 12, "hydrogen_bonds_taken_from_them": 2, "ωB97M-V_charge_on_them_e": 0.98, "B3LYP-D4_bonds_to_the_centre_Å": {"H₂O": [2.168, 2.185, 2.198, 2.198, 2.219, 2.233]}, "ωB97M-V_chemical_potential_less_that_with_no_outer_waters_kJ_per_mol": -74.7}]}, {"species": "C₅H₁₀NO₂S⁻", "spin": "singlet", "most_positive_proton": {"on": "N", "ωB97M-V_charge_e": 0.291, "B3LYP-D4_bond_length_Å": 1.022}, "ωB97M-V_most_negative_donor's_charge_e": -0.79, "ωB97M-V_levels_eV": {"highest filled": -8.409, "lowest empty": 1.007}, "ωB97M-V_dipole_D": 12.91, "ωB97M-V_SMD_solvation_energy_kJ_per_mol": -296.2, "B3LYP-D4_zero_point_energy_kJ_per_mol": 399.1, "symmetry_number": 1, "searched": {"relaxations by the learned potential": 220, "constitutions ranked by DFT": 1, "forms that DFT began to relax": 5}, "its_clusters_with_outer_waters": [{"hydrogen_bonds_given_to_the_outer_waters": 0, "hydrogen_bonds_taken_from_them": 6, "ωB97M-V_charge_on_them_e": -0.46, "ωB97M-V_chemical_potential_less_that_with_no_outer_waters_kJ_per_mol": -16.5}, {"hydrogen_bonds_given_to_the_outer_waters": 0, "hydrogen_bonds_taken_from_them": 7, "ωB97M-V_charge_on_them_e": -0.49, "ωB97M-V_chemical_potential_less_that_with_no_outer_waters_kJ_per_mol": -12.9}, {"hydrogen_bonds_given_to_the_outer_waters": 0, "hydrogen_bonds_taken_from_them": 7, "ωB97M-V_charge_on_them_e": -0.49, "ωB97M-V_chemical_potential_less_that_with_no_outer_waters_kJ_per_mol": -20.0}]}, {"species": "[In(C₅H₁₀NO₂S)(H₂O)₄]²⁺", "spin": "singlet", "coordination_number": 7, "shape": "pentagonal bipyramidal", "opposite_each_other": ["H₂O and thioether S of C₅H₁₀NO₂S"], "bonds_to_the_centre": [{"donor": "carboxyl O of C₅H₁₀NO₂S", "B3LYP-D4_lengths_Å": [2.242], "ωB97M-V_bond_orders": [0.33]}, {"donor": "amine N of C₅H₁₀NO₂S", "B3LYP-D4_lengths_Å": [2.283], "ωB97M-V_bond_orders": [0.35]}, {"donor": "thioether S of C₅H₁₀NO₂S", "B3LYP-D4_lengths_Å": [2.616], "ωB97M-V_bond_orders": [0.49]}, {"donor": "H₂O", "B3LYP-D4_lengths_Å": [2.22, 2.308, 2.321, 2.374], "ωB97M-V_bond_orders": [0.32, 0.27, 0.26, 0.23]}], "ωB97M-V_charges_e": {"In": 1.47, "C₅H₁₀NO₂S": -0.13, "H₂O, on average": 0.17}, "most_positive_proton": {"on": "O", "ωB97M-V_charge_e": 0.444, "B3LYP-D4_bond_length_Å": 0.973}, "ωB97M-V_levels_eV": {"highest filled": -9.94, "lowest empty": 0.013}, "ωB97M-V_dipole_D": 19.74, "ωB97M-V_SMD_solvation_energy_kJ_per_mol": -950.0, "B3LYP-D4_zero_point_energy_kJ_per_mol": 673.0, "symmetry_number": 1, "searched": {"relaxations by the learned potential": 264, "constitutions ranked by DFT": 32, "forms that DFT began to relax": 9}, "other_forms": [{"form": "[In(C₅H₁₀NO₂S)(H₂O)₃]²⁺", "spin": "singlet", "shape": "octahedral", "donors": {"amine N of C₅H₁₀NO₂S": 1, "thioether S of C₅H₁₀NO₂S": 1, "carboxyl O of C₅H₁₀NO₂S": 1, "H₂O": 3}, "free_energy_above_it_with_no_outer_waters_kJ_per_mol": {"ωB97M-V": -7.9, "PBE0-D3(BJ)": -14.3, "r²SCAN-D4": -6.4, "LC-ωPBE-D3(BJ)": -15.4}}, {"form": "[In(C₅H₁₁NO₂S)(OH)(H₂O)₄]²⁺", "spin": "singlet", "shape": "octahedral", "donors": {"carboxyl O of C₅H₁₁NO₂S": 1, "H₂O": 4, "OH": 1}, "the_ligands'_movable_protons_are_on": {"amine N": 1}, "free_energy_above_it_with_no_outer_waters_kJ_per_mol": {"ωB97M-V": 8.3, "PBE0-D3(BJ)": 6.0, "r²SCAN-D4": 1.4, "LC-ωPBE-D3(BJ)": 11.0}}], "B3LYP-D4_harmonic_wavenumbers_cm⁻¹": "48 57 61 78 82 98 118 121 134 137 147 148 155 163 183 188 200 206 217 235 254 262 284 300 301 338 354 375 438 443 466 483 494 501 571 580 605 617 649 655 665 705 716 783 842 875 910 960 993 1025 1034 1090 1119 1170 1200 1259 1310 1339 1348 1357 1372 1405 1413 1424 1431 1438 1561 1574 1576 1579 1603 1658 3059 3065 3071 3099 3114 3130 3168 3189 3468 3536 3718 3726 3736 3737 3792 3806 3814 3816", "B3LYP-D4_atoms_Å": "In 0.000 0.000 0.000; N -1.992 -0.664 -0.897; C -2.688 -1.549 0.061; C -2.189 -3.003 -0.050; C -0.860 -3.360 0.613; S 0.668 -2.529 0.045; C 0.755 -2.957 -1.714; C -2.494 -1.005 1.488; O -1.441 -0.297 1.692; O -3.316 -1.304 2.363; H -1.895 -1.116 -1.810; H -2.545 0.183 -1.059; H -3.767 -1.545 -0.150; H -2.943 -3.648 0.427; H -2.178 -3.282 -1.115; H -0.662 -4.435 0.487; H -0.875 -3.160 1.695; H 1.643 -2.449 -2.113; H -0.140 -2.631 -2.256; H 0.880 -4.046 -1.795; O 0.239 0.645 -2.272; O 2.227 0.190 -0.576; O 1.151 0.300 1.993; O -0.419 2.178 0.086; H 0.423 -0.105 -2.864; H -0.533 1.093 -2.656; H 2.409 0.879 -1.238; H 2.873 0.319 0.139; H 1.659 1.125 2.073; H 0.503 0.314 2.719; H 0.227 2.743 -0.375; H -0.490 2.535 0.989", "forms_compared_with_outer_waters": {"about": "Each is from its own search, and as DFT left it. Their free energies are by ωB97M-V and the learned potential's vibrations, and are unsure by about 10 kJ/mol. ", "forms": [{"form": "[In(C₅H₁₀NO₂S)(H₂O)₄]²⁺", "spin": "singlet", "shape": "capped trigonal prismatic", "donors": {"amine N of C₅H₁₀NO₂S": 1, "thioether S of C₅H₁₀NO₂S": 1, "carboxyl O of C₅H₁₀NO₂S": 1, "H₂O": 4}, "free_energy_kJ_per_mol": 0}, {"form": "[In(C₅H₁₁NO₂S)(OH)(H₂O)₄]²⁺", "spin": "singlet", "shape": "octahedral", "donors": {"carboxyl O of C₅H₁₁NO₂S": 1, "H₂O": 4, "OH": 1}, "the_ligands'_movable_protons_are_on": {"amine N": 1}, "free_energy_kJ_per_mol": 9}, {"form": "[In(C₅H₁₀NO₂S)(H₂O)₃]²⁺", "spin": "singlet", "shape": "octahedral", "donors": {"amine N of C₅H₁₀NO₂S": 1, "thioether S of C₅H₁₀NO₂S": 1, "carboxyl O of C₅H₁₀NO₂S": 1, "H₂O": 3}, "free_energy_kJ_per_mol": 10}]}, "its_clusters_with_outer_waters": [{"hydrogen_bonds_given_to_the_outer_waters": 9, "hydrogen_bonds_taken_from_them": 3, "ωB97M-V_charge_on_them_e": 0.54, "B3LYP-D4_bonds_to_the_centre_Å": {"carboxyl O of C₅H₁₀NO₂S": [2.271], "amine N of C₅H₁₀NO₂S": [2.305], "thioether S of C₅H₁₀NO₂S": [2.706], "H₂O": [2.225, 2.264, 2.276, 2.301]}, "ωB97M-V_chemical_potential_less_that_with_no_outer_waters_kJ_per_mol": -47.2}], "the_first_cluster's_B3LYP-D4_atoms_Å": "In 0.000 0.000 0.000; N -2.092 -0.513 -0.822; C -2.914 -1.211 0.183; C -2.683 -2.735 0.159; C -1.435 -3.260 0.865; S 0.196 -2.684 0.282; C 0.235 -3.274 -1.431; C -2.596 -0.649 1.576; O -1.457 -0.105 1.739; O -3.436 -0.800 2.487; H -2.057 -1.038 -1.699; H -2.520 0.390 -1.045; H -3.980 -1.025 -0.015; H -3.541 -3.211 0.655; H -2.706 -3.070 -0.889; H -1.404 -4.358 0.797; H -1.438 -3.005 1.936; H 1.226 -3.016 -1.826; H -0.543 -2.800 -2.042; H 0.110 -4.366 -1.427; O 0.166 0.786 -2.130; O 2.074 -0.490 -0.764; O 1.312 0.234 1.875; O -0.320 2.186 0.265; H 0.549 0.164 -2.805; H -0.629 1.208 -2.550; H 2.566 0.268 -1.193; H 2.687 -0.860 -0.085; H 1.902 1.032 1.807; H 0.812 0.352 2.723; H 0.420 2.716 -0.141; H -0.360 2.476 1.228; O -0.391 3.041 2.765; H -0.248 2.277 3.376; H -1.260 3.398 3.000; O -2.880 2.571 -0.735; H -3.270 3.432 -0.524; H -1.987 2.570 -0.321; O 0.095 0.785 4.246; H 0.658 0.833 5.034; H -0.756 0.355 4.533; O 2.994 2.351 1.632; H 3.239 2.824 2.442; H 3.824 1.920 1.293; O 1.891 3.433 -0.584; H 1.929 4.396 -0.685; H 2.349 3.223 0.270; O 5.010 0.987 0.456; H 4.689 0.108 0.743; H 4.622 1.114 -0.437; O 3.457 1.514 -1.830; H 3.440 1.441 -2.810; H 2.923 2.302 -1.586; O 1.264 -0.769 -4.033; H 2.036 -0.212 -4.283; H 1.644 -1.574 -3.650; O -2.017 1.936 -3.240; H -1.800 2.712 -3.778; H -2.424 2.293 -2.413; O 3.601 -1.300 1.356; H 3.737 -2.226 1.608; H 2.856 -0.969 1.898; O -2.257 -0.373 4.910; H -2.731 -0.494 4.045; H -2.826 0.209 5.435; O 3.309 1.051 -4.569; H 2.985 1.785 -5.117; H 4.129 0.761 -5.000"}], "run_times": ["a search by a learned potential (OrbMol-v2, with a cheap continuum), with single points by B3LYP-D4 in C-PCM water in PySCF, 2 runs (3 to 25 atoms): 18 to 179 s each on 8 vCPUs (AMD EPYC).", "relaxation of the likeliest forms by B3LYP-D4 in C-PCM water, in PySCF, 3 runs (19 to 25 atoms): 99 to 594 s each on 8 vCPUs (AMD EPYC, Intel Xeon).", "a search by a learned potential (OrbMol-v2, with a cheap continuum), with single points and forces by B3LYP-D4 in C-PCM water in PySCF (25 atoms): 411 s on 8 vCPUs (AMD EPYC).", "relaxation of the likeliest forms by B3LYP-D4 in C-PCM water, in PySCF (3 atoms): 17 s on 4 vCPUs (AMD EPYC).", "vibrations by B3LYP-D4 in C-PCM water, in PySCF (3 atoms): 5 s on 4 vCPUs (AMD EPYC).", "def2-TZVPD single points in PySCF, in four functionals in SMD water, and in ωB97M-V also in C-PCM and a vacuum, 8 runs (3 to 25 atoms): 11 to 590 s each on 4 vCPUs (AMD EPYC, Intel Xeon).", "vibrations by B3LYP-D4 in C-PCM water, in PySCF, 6 runs (19 to 32 atoms): 238 to 2,001 s each on 16 vCPUs (AMD EPYC, Intel Xeon).", "a search of outer waters by a learned potential (OrbMol-v2, with a cheap continuum), 10 runs (55 to 71 atoms): 582 to 1,822 s each on 32 vCPUs (AMD EPYC, Intel Xeon).", "relaxation with outer waters by B3LYP-D4 in C-PCM water, in PySCF, 7 runs (55 to 61 atoms): 592 to 1,228 s each on 16 vCPUs (AMD EPYC, Intel Xeon).", "def2-TZVPD single points in PySCF, in three functionals in SMD water, 5 runs (55 atoms): 1,072 to 1,727 s each on 16 vCPUs (AMD EPYC).", "def2-TZVPD single points in PySCF, in three functionals in SMD water, 4 runs (61 to 68 atoms): 846 to 1,449 s each on 32 vCPUs (AMD EPYC, Intel Xeon).", "vibrations with outer waters by B3LYP-D4 in C-PCM water, in PySCF, 14 runs (55 to 68 atoms): 1,527 to 4,600 s each on 32 vCPUs (AMD EPYC, Intel Xeon).", "a search by a learned potential (OrbMol-v2, with a cheap continuum), with single points by B3LYP-D4 in C-PCM water in PySCF (19 atoms): 144 s on 16 vCPUs (AMD EPYC).", "a search by a learned potential (OrbMol-v2, with a cheap continuum), with single points and forces by B3LYP-D4 in C-PCM water in PySCF (38 atoms): 1,258 s on 16 vCPUs (AMD EPYC).", "relaxation of the likeliest forms by B3LYP-D4 in C-PCM water, in PySCF (38 atoms): 1,465 s on 16 vCPUs (AMD EPYC).", "def2-TZVPD single points in PySCF, in four functionals in SMD water, and in ωB97M-V also in C-PCM and a vacuum, 4 runs (29 to 35 atoms): 750 to 1,436 s each on 8 vCPUs (AMD EPYC).", "vibrations by B3LYP-D4 in C-PCM water, in PySCF (35 atoms): 1,115 s on 32 vCPUs (AMD EPYC).", "relaxation with outer waters by B3LYP-D4 in C-PCM water, in PySCF, 3 runs (65 to 71 atoms): 787 to 1,449 s each on 32 vCPUs (AMD EPYC).", "def2-TZVPD single points in PySCF, in three functionals in SMD water (71 atoms): 1,182 s on 60 vCPUs (AMD EPYC)."]}